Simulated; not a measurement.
{"formula": "NiCu2Zn", "space_group": "P4/mmm", "property": "electron–phonon coupling and superconductivity", "method": {"name": "Harmonic phonons and their coupling to the electrons by linear response in r²SCAN, without spin–orbit coupling, and then the isotropic Eliashberg equations, with an assumed μ* of 0.13, the conventional value (arXiv:cond-mat/9604124), which we take at the phonons' root mean square energy", "program": "dft", "known_error": "In our tests on 39 superconductors it gave 0.3 to 5.5 times the measured transition temperature, and typically 1.3 times, on 20 its λ was typically 1.5 times the value inferred from experiment, and a few metals that hardly superconduct, or don't, got transitions of up to 12 K."}, "notes": ["The mesh of phonons stands for a supercell 12 Å wide. The electrons' smearing of 0.4 eV, with which the phonons were calculated, can hide a weak charge-density wave. For the sums over the Fermi surface, the phonons and their coupling were interpolated onto a much denser mesh.", "A transition temperature of zero means that none was found down to 0.1 K."], "caution": "Some of these results are doubtful; see the notes after them.", "values": {"electron_phonon_coupling_lambda": 0.12, "lambda_by_the_element_that_moves": {"Ni": 0.03, "Cu": 0.06, "Zn": 0.03}, "three_lowest_branches_share_of_lambda_percent": 38, "most_strongly_coupled_share_of_the_zone_that_gives_half_of_lambda_percent": 35, "superconducting_temperature_K": 0.0, "superconducting_temperature_at_other_mu_star_K": {"0.10": 0, "0.16": 0}, "superconducting_temperature_anisotropic_K": 0.0, "sommerfeld_coefficient_with_phonon_enhancement_mJ_per_K2_per_mol_of_formula_units": 2.5, "states_of_both_spins_at_fermi_level_per_eV_per_atom": 0.24, "plasma_energy_eV": 6.0, "root_mean_square_fermi_speed_1e6_m_per_s": 0.81, "coupling_weighted_logarithmic_mean_phonon_energy_meV": 18, "coupling_weighted_root_mean_square_phonon_energy_meV": 20, "lambda_times_mean_square_phonon_energy_meV2": 47, "phonon_energy_below_which_half_of_lambda_lies_meV": 19, "highest_phonon_energy_meV": 33}, "structure": {"cell": {"a": 3.543, "c": 3.665}, "sites": [["Ni", "1a", 0, 0, 0], ["Cu", "2e", 0, 0.5, 0.5], ["Zn", "1c", 0.5, 0.5, 0]], "relaxed_in": "r²SCAN", "starting_structure": "a measured one from the Crystallography Open Database"}, "ground_state": {"method": "r²SCAN", "program": "dft", "energy_above_hull_meV_per_atom": 6, "magnetic_order": "none"}, "notes_on_the_results": {"notes": ["With an eighth of the points on the mesh for the Fermi surface, λ comes out 1% lower. The full mesh's density of states is within 3% of the converged one. The phonons' own mesh wasn't refined."]}, "run_times": {"this_property": ["r²SCAN single point (4 atoms, 200 k-points): 3 s on 4 vCPUs (Intel Xeon 6975P-C).", "r²SCAN relaxation, 2 runs (4 atoms): 7 s (810 k-points, 4 steps) and 14 s (4,394 k-points, 5 steps) on 4 vCPUs (AMD EPYC).", "r²SCAN DFPT electron–phonon coupling with its ground state, Boltzmann resistivity and Eliashberg equations (4 atoms, 864 k-points, 32-point q-mesh, 10,976-point fine k- and q-mesh): 13 min on 60 vCPUs (Intel Xeon).", "Together these used 13 vCPU-hours."]}}